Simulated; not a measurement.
{"formula": "Mg4TiN4", "space_group": "P-1", "property": "point defect", "of": {"defect": "Mg vacancy", "site": ["Mg", "2i", 0.242, 0.9793, 0.0867]}, "method": {"name": "HSE06 supercell at one k-point, with the atoms held where r²SCAN left them after a search in PBEsol, and corrected for its size", "program": "VASP 6.6.1, with our DFT code for the band gap and the permittivities, and pydefect 0.10.1 for the correction", "known_error": "This sort of defect wasn't checked systematically, but donors' levels deeper than 0.1 eV were 0.3 eV from measured ones on average, and anion vacancies' 0.5 eV; it binds localised holes less deeply than our study in r²SCAN, by up to 2 eV in the widest gaps."}, "notes": ["VASP then ran HSE06 on six of the defect's structures and on the perfect cell, with the atoms held. Those are the states that were stable in r²SCAN or might become so, and the hybrid hasn't tested any other charge. The valence-band top is the perfect cell's highest level, moved by r²SCAN's step from its k-point to the true top, and the gap of 2.8 eV is HSE06's by our DFT code.", "Only the nearest neighbours are listed, so longer bonds may be left out.", "The remaining notes are on the crystal's structure and ground state.", "The gap in r²SCAN is typically 20 to 30% too narrow, by our tests."], "caution": "Some of these results are doubtful; see the notes after them.", "structure": {"cell": {"a": 5.424, "b": 5.443, "c": 8.218, "alpha": 70.68, "beta": 83.59, "gamma": 68.87}, "sites": [["Mg", "2i", 0.2267, 0.3235, 0.2957], ["Mg", "2i", 0.2366, 0.5549, 0.9259], ["Mg", "2i", 0.242, 0.9793, 0.0867], ["Mg", "2i", 0.2548, 0.7401, 0.5028], ["Ti", "2i", 0.2222, 0.1072, 0.7301], ["N", "2i", 0.0063, 0.9148, 0.696], ["N", "2i", 0.01, 0.309, 0.8792], ["N", "2i", 0.3404, 0.3196, 0.5267], ["N", "2i", 0.4929, 0.8088, 0.8915]], "relaxed_in": "r²SCAN", "starting_structure": "a calculated one from the Materials Project"}, "values": {"host_band_gap_eV": 2.78, "stable_charges": null, "transition_levels": [{"charges": "+4/0", "above_valence_band_eV": null, "below_conduction_band_eV": null}, {"charges": "0/-2", "above_valence_band_eV": 1.07, "below_conduction_band_eV": 1.72}]}, "ground_state": {"method": "r²SCAN", "program": "our DFT code", "energy_above_hull_meV_per_atom": 34, "magnetic_order": "none"}, "notes_on_the_results": {"notes": ["Charges from +4 to −2 were calculated, in a supercell of 72 atoms whose images lie 10.2 Å apart. There, at one mean-value k-point, away from Γ, VASP relaxed 44 defect structures with PBEsol, and then, with r²SCAN, the best at each charge that the defect held. A relaxation stops, often at its first step in the second functional, once it is predicted to gain under 4 meV more in the first or 8 meV in the second, and that gain is counted. One that runs out of steps may have up to 50 meV left. The size correction (after Kumagai and Oba) uses a static permittivity of 11.7 to 13.0 by axis. Of three sites it is on the one that is lowest at a charge of −2, by 0.06 and 0.53 eV in PBEsol. Its other charges were started only there, and on another site its levels may differ. Of the four sites that Mg has, only three were calculated.", "As the Fermi level rises through the gap, the defect's charge seems to go from +4 to 0, then −2. (+4/0) isn't settled: at a charge of +2, a further electron may well be held like the one before it, but this method can't show by how much. The charge of 0 may not be stable at all, since the state at a charge of +1 may lie lower. (0/−2) lies 1.07 eV above the valence-band top and 1.72 eV below the conduction-band bottom. It takes more than one electron at once, but there the charge −1 lies 0.03 eV higher, so near that a negative U isn't shown.", "Counting from the valence-band top, the study from r²SCAN's energies, in the same gap, has (+4/0) unsettled at 0.58 eV; (0/−1) unsettled at 0.92 eV; (−1/−2) at 1.14 eV. That study's energy at a charge of −1 isn't plain r²SCAN's, whose self-interaction tends to spread a carrier. The trapped hole's energy is taken from its orbital, as calculated in the same structure without that carrier.", "At a charge of −2, its 5 nearest N (at first 2.13 to 2.36 Å away) move about 0.15 Å outwards. At a charge of 0, one N atom nearby moves 1.2 Å, and then has 1 N at 1.58 Å, while one other N atom moves 0.7 Å towards the site. At a charge of +4, one N atom nearby moves 1.9 Å, and then has 2 N at 1.32 to 1.37 Å.", "At a charge of +4, HSE06 leaves a force of 1.5 eV/Å, net of any in the perfect cell, on an atom, so that state might gain up to some tenths of an eV by relaxing. With self-interaction taken out, the study in r²SCAN traps a hole 1.14 eV from the valence-band top, at a charge of −1. Methods can differ by half an eV or more on such a carrier, even on one structure.", "At a charge of +2 at least one starting structure didn't settle, or rearranged the whole cell, and is left out. At a charge of 0 or above, the vacancy's holes can bond the anions around it in many ways. So further starting structures brought those anions together, or moved one towards the empty site. The most promising new structures, if any, were also relaxed in r²SCAN, and count where it finds them clearly lower. A still lower one isn't ruled out.", "These further numbers aren't settled. By HSE06's own states, at +4, +3, 0, −1 and −2, (+4/0) lies 0.60 eV above the valence-band top.", "The study in r²SCAN has these doubts, which the hybrid hasn't tested. With the Fermi level at the valence-band top, Ti on Mg's site and a distant vacancy of Ti together cost 3.8 eV less, so there this vacancy may turn into such a pair.", "HSE06 often makes so wide a gap too narrow, by a few tenths of an eV or, in the widest, by over 2 eV, so levels may lie further from one edge or both than is given, and one just inside the true gap may be missed."]}, "run_times": {"this_property": ["Our DFT code, r²SCAN single point (18 atoms, 60 k-points): 14 s on 4 vCPUs (Intel Xeon 6975P-C).", "Our DFT code, HSE06 single point with band energies (18 atoms, 60 k-points, bands at 1 k-point): 93 s on 16 vCPUs (Intel Xeon).", "Our DFT code, r²SCAN single point with band energies (18 atoms, 120 k-points, bands at 4 k-points): 26 s on 4 vCPUs (Intel Xeon Platinum 8488C).", "Our DFT code, r²SCAN DFPT Γ-point phonons, permittivity and Born charges with their ground state (18 atoms, 75 k-points, further k-points of its own for the field's response): 61 s on 16 vCPUs (AMD EPYC).", "pydefect, finite-size charge corrections, 47 runs: 2 to 4 s each on 4 vCPUs, summing to 2.0 min.", "Its runs, timed or not, include those on the perfect crystal, and the semilocal search for the defect's structures."]}}